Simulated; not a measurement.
{"formula": "La4SiBi2", "space_group": "I-42d", "property": "electric field gradients and quadrupole couplings", "method": {"name": "r²SCAN+rVV10", "program": "dft", "known_error": "In our tests on 74 crystals, none a known magnet or with a U, 83 quadrupole couplings lay typically 10% from the measured ones, but small ones can be far off, and in four salts with nearly degenerate d orbitals Fe's Mössbauer splittings were mostly 1.6 to 3 times too large."}, "notes": ["The gradients are for atoms at rest. Vzz is the tensor's principal value of largest size. A coupling is the size of eQVzz/h, for the isotope's tabulated quadrupole moment Q (Stone, IAEA, INDC(NDS)-0833, 2021, and for Bi arXiv:2503.19488). The gradients are calculated with harder PAW data than usual, which can change the gradients at elements other than Bi by about a tenth.", "Spin–orbit coupling is left out, which can move the gradients at and beside Bi. In our tests it moved some heavy elements' by next to nothing, and Bi's in Bi₂Se₃ by over half.", "The gradients are those of the magnetic state, whose order, uneven filling of the orbitals or slight distortion can give a site a gradient or an asymmetry that the structure's symmetry forbids. Where it makes a site's atoms differ, the largest is given. An NQR line leaves out the hyperfine field of that order, which would split it."], "caution": "Some of these results are doubtful; see the notes after them.", "structure": {"cell": {"a": 9.6, "c": 9.815}, "sites": [["La", "16e", 0.0685, 0.1952, 0.2941], ["Si", "4a", 0, 0, 0], ["Bi", "8d", 0.3878, 0.25, 0.125]], "relaxed_in": "r²SCAN+rVV10", "starting_structure": "a guess, made by putting other elements into a structure that a learned potential had relaxed, and scaling its cell"}, "values": {"sites": {"La": {"Vzz_1e21_V_per_m2": 7.02, "asymmetry": 0.96, "isotope": "139La", "quadrupole_coupling_size_MHz": 34.9, "highest_NQR_line_MHz": 6.75}, "Si": {"Vzz_1e21_V_per_m2": 2.44, "asymmetry": 0.0}, "Bi": {"Vzz_1e21_V_per_m2": -16.2, "asymmetry": 0.79, "Vzz_axis": "at 18° to its shortest bond (to La)", "isotope": "209Bi", "quadrupole_coupling_size_MHz": 165, "highest_NQR_line_MHz": 26.1}}}, "ground_state": {"method": "r²SCAN+rVV10", "program": "dft", "energy_above_hull_meV_per_atom": 19, "magnetic_order": "ferromagnetic"}, "notes_on_the_results": {"notes": ["By Löwdin's projections, Bi's p orbital along the axis of Vzz holds 1.28 electrons, and the two across it 1.25 each on average. These counts move charge from anions to cations, so they compare only between sites with like neighbours, and to about 0.03 electron. In our tests an imbalance of under 0.2 electron followed the gradient poorly.", "At La and Si, a coarser mesh of k-points may change the gradient by up to a quarter, or by 0.04 × 10²¹ V/m² where it is small.", "Where the asymmetry is near 1, Vzz's sign and axis say little.", "The remaining notes are on the crystal's structure and ground state.", "DFT often gives a metal weak moments that the real one lacks, so this one's may not be real."]}, "run_times": {"this_property": ["r²SCAN+rVV10 single point with electric field gradients, 2 runs (14 atoms, spin-polarised, 800 eV cutoff): 2.5 min (192 k-points) and 4.8 min (8×8×8 k-mesh) on 16 vCPUs (AMD EPYC).", "r²SCAN+rVV10 single point (14 atoms, 192 k-points, spin-polarised): 83 s on 16 vCPUs (AMD EPYC).", "Together these used 2.3 vCPU-hours."]}}